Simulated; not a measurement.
{"material": "amorphous Be₀.₉Si₀.₁O₁.₁ on monolayer WS₂", "family": "amorphous insulators on monolayer channels", "design": {"channel": "WS2", "host": "Be", "guest": "Si", "share": 0.1, "nitrogen": 0}, "what": "one periodic stack of amorphous Be₀.₉Si₀.₁O₁.₁ and monolayer WS₂, with two interfaces", "formula": "Be68W12H8O88S24Si8", "method": "A stack is periodic, with one perfect trigonal prismatic sheet of 12 formula units between the two faces of a film of the insulator. The film was melted and quenched alone by the learned potential PET-MAD, with every mass set to 25 u, and four hydrogens on each face, which extra anions balance (two H₂O in an oxide). Restraints kept it within 21 Å, the anions apart, and each hydrogen on an anion near its face. That potential, with D3's dispersion, laid the sheet on the film and set the stack's height. Then r²SCAN+rVV10 relaxed its atoms for up to about eight steps at Γ, and r²SCAN at one other k-point lined up the sheet and the film's middle by the potentials at their atoms. The insulator's edges are medians over 6 cells of the glass alone, which PET-MAD quenched and r²SCAN relaxed. They are from PBE0 with 1/ε∞ of exact exchange, in one snapshot of PET-MAD's zero-point and 300 K vibrations. The sheet is cut from the 2H crystal, as r²SCAN+rVV10 relaxes that. Its edges are the free sheet's in HSE06, each moved as spin–orbit coupling moves r²SCAN's. The code is our DFT code, but for the crystal, the spin–orbit shifts and the glass's ε∞, which are VASP's.", "check_against_measurements": {"summary": "This method failed its check, against 20 barriers for holes by photoemission on MoS₂ and WS₂ of one or more layers. A change of insulator was 1.31 eV off (root mean square), where 0.5 was allowed and predicting no change gives 1.28. The values were 1.0 eV off, and the worst, one each of TiO₂ and ZnO, 2.5 eV. Three changes of channel on silica were 0.95 eV off, against 0.57. Six conduction edges by internal photoemission were from 0.4 eV too low to 1.4 eV too high. These figures are from before hydrogen was tethered to the anions in the melt. The channel's gap, which the barrier for electrons subtracts, is unchecked, as are the density, the permittivity and the bonds.", "properties": {}}, "caveats": ["The barriers rest on the dipoles of the film's faces, which the potential and the assumed amount of hydrogen set, and the standard errors leave that out. The potential feels no long-range field, and nothing keeps a film unpolarised. So a stack's barriers are for the film's middle, between faces whose own can differ by 2 eV. An insulator that is grown on a sheet may meet it quite differently, and its screening of the sheet's gap isn't included.", "A stack has a gap if r²SCAN gives it over 0.3 eV at its one k-point. The others are averaged in, and the mean is unsound if they are the majority.", "By our own rule, a cell is partly crystallised if its cations' strongest Bragg peak is over half a perfect crystal's. Glassy ones have 0.15 to 0.4 of it, and some lie between.", "The hybrid's gaps of these glasses can miss those of real films by about 2 eV either way. Silica's is 9.9 eV against a measured 8.9 (Afanas'ev and Stesmans, 2000).", "The quick quench leaves defects in some films, such as molecules of water, or silicon with under four anions."], "this_stack": {"electron_barrier_ev": 2.853, "hole_barrier_ev": 3.54, "r2scan_gap_at_one_k_point_ev": 2.454}, "mean_of_all_stacks": {"electron_barrier_ev": 3.267, "hole_barrier_ev": 3.126, "percent_with_a_gap": 100.0}, "partly_crystallised": false, "strongest_bragg_peak_of_the_cations": 0.155, "closest_pair_across_without_hydrogen": {"atoms": "S–O", "angstrom": 2.86}, "hydrogens_on_no_anion": 0, "oxygens_with_two_or_more_hydrogens": 0, "silicons_with_under_four_anions": 0, "quench_ps": 14.7, "structure_from_learned_potential": {"lattice_angstrom": [[10.97, 0.0, 0.0], [-5.485, 9.5, 0.0], [0.0, 0.0, 25.256]], "sites_fractional": [["W", 0.161, 0.6665, 0.0586], ["S", 0.8297, 0.3316, 0.9981], ["S", 0.8279, 0.3324, 0.1218], ["W", 0.3272, 0.9999, 0.058], ["S", 0.9939, 0.665, 0.997], ["S", 0.9954, 0.6655, 0.1209], ["W", 0.1613, 0.1649, 0.0606], ["S", 0.8276, 0.8336, 0.9981], ["S", 0.8272, 0.8304, 0.1219], ["W", 0.3292, 0.499, 0.0595], ["S", 0.9928, 0.1625, 0.0008], ["S", 0.9948, 0.1654, 0.1229], ["W", 0.4936, 0.8321, 0.0587], ["S", 0.1607, 0.4969, 0.9982], ["S", 0.1643, 0.5022, 0.121], ["W", 0.4947, 0.3323, 0.0595], ["S", 0.1593, 0.9996, 0.9973], ["S", 0.1614, 0.9975, 0.1213], ["W", 0.661, 0.6651, 0.0593], ["S", 0.3263, 0.3309, 0.9981], ["S", 0.3288, 0.3334, 0.1219], ["W", 0.8264, 0.9976, 0.0613], ["S", 0.4943, 0.665, 0.9972], ["S", 0.4949, 0.6669, 0.1208], ["W", 0.6615, 0.1658, 0.0597], ["S", 0.3276, 0.8322, 0.9963], ["S", 0.3269, 0.8348, 0.119], ["W", 0.8283, 0.4987, 0.0595], ["S", 0.4965, 0.1671, 0.9972], ["S", 0.4937, 0.1648, 0.1209], ["W", 0.9942, 0.8315, 0.0593], ["S", 0.6615, 0.4985, 0.9975], ["S", 0.6616, 0.4992, 0.1213], ["W", 0.9945, 0.3316, 0.0608], ["S", 0.6629, 0.9998, 0.9981], ["S", 0.6572, 0.9971, 0.1214], ["O", 0.9261, 0.2211, 0.6469], ["Be", 0.8297, 0.3202, 0.8344], ["O", 0.0094, 0.5116, 0.6607], ["Si", 0.0366, 0.6039, 0.8125], ["O", 0.0189, 0.954, 0.5372], ["O", 0.0189, 0.3682, 0.3035], ["Be", 0.7479, 0.0642, 0.7936], ["O", 0.5897, 0.4393, 0.5974], ["Be", 0.9118, 0.0049, 0.5107], ["O", 0.5933, 0.8112, 0.5863], ["Be", 0.2356, 0.1291, 0.6358], ["Be", 0.462, 0.3008, 0.6232], ["Be", 0.9549, 0.9742, 0.5948], ["Si", 0.5019, 0.8333, 0.6959], ["Si", 0.3996, 0.8174, 0.2692], ["O", 0.4586, 0.1928, 0.4257], ["Be", 0.6642, 0.5848, 0.3562], ["Be", 0.836, 0.1472, 0.5987], ["O", 0.2601, 0.7135, 0.3925], ["Be", 0.43, 0.7687, 0.5931], ["Be", 0.4712, 0.9774, 0.7526], ["Be", 0.8939, 0.5881, 0.3539], ["Si", 0.3825, 0.9559, 0.5264], ["O", 0.2622, 0.8172, 0.292], ["Be", 0.8945, 0.75, 0.6525], ["O", 0.5156, 0.1203, 0.5187], ["O", 0.0644, 0.7238, 0.8549], ["O", 0.4291, 0.4407, 0.5213], ["Be", 0.7747, 0.9669, 0.3474], ["Be", 0.2344, 0.5886, 0.2244], ["O", 0.3737, 0.2772, 0.3428], ["Be", 0.4064, 0.4986, 0.4657], ["O", 0.8327, 0.8244, 0.6207], ["Be", 0.6236, 0.2441, 0.685], ["O", 0.8248, 0.5864, 0.6604], ["Be", 0.5727, 0.2025, 0.4624], ["Be", 0.5963, 0.1684, 0.5759], ["O", 0.1545, 0.2303, 0.2863], ["O", 0.8746, 0.5958, 0.4189], ["O", 0.0476, 0.1237, 0.8125], ["Be", 0.3587, 0.2469, 0.4384], ["Be", 0.847, 0.5778, 0.5224], ["O", 0.9672, 0.3003, 0.4084], ["O", 0.5354, 0.192, 0.6294], ["O", 0.8489, 0.0319, 0.5687], ["O", 0.9835, 0.7037, 0.5068], ["O", 0.9158, 0.8751, 0.8664], ["O", 0.7322, 0.2973, 0.4492], ["O", 0.1042, 0.1408, 0.3849], ["O", 0.3846, 0.7227, 0.6547], ["O", 0.3894, 0.3959, 0.4251], ["Be", 0.8542, 0.357, 0.552], ["Be", 0.9747, 0.4381, 0.2613], ["O", 0.8633, 0.2015, 0.8223], ["O", 0.7946, 0.9514, 0.7836], ["Be", 0.1517, 0.1832, 0.7627], ["Be", 0.0942, 0.703, 0.2663], ["O", 0.3282, 0.2197, 0.5837], ["Be", 0.3065, 0.5677, 0.6718], ["O", 0.0856, 0.5735, 0.2339], ["O", 0.6342, 0.4373, 0.3888], ["O", 0.714, 0.8703, 0.2993], ["O", 0.5261, 0.5682, 0.3264], ["O", 0.8535, 0.4934, 0.5732], ["O", 0.8388, 0.4109, 0.3533], ["O", 0.9508, 0.6148, 0.7587], ["Be", 0.8871, 0.5131, 0.6999], ["O", 0.448, 0.8084, 0.7569], ["O", 0.2613, 0.4465, 0.6336], ["O", 0.7586, 0.8776, 0.4921], ["Be", 0.0179, 0.195, 0.4206], ["Be", 0.144, 0.0064, 0.4944], ["Be", 0.2701, 0.3666, 0.6879], ["Be", 0.388, 0.2182, 0.7252], ["Be", 0.7056, 0.5624, 0.438], ["Si", 0.5794, 0.0616, 0.3378], ["Be", 0.9797, 0.5981, 0.6187], ["O", 0.9545, 0.3584, 0.5101], ["Be", 0.3042, 0.7807, 0.7769], ["O", 0.1251, 0.2459, 0.7138], ["Be", 0.5847, 0.7271, 0.3119], ["Be", 0.2857, 0.5849, 0.3976], ["Be", 0.8786, 0.3098, 0.4554], ["Be", 0.7339, 0.3305, 0.3079], ["O", 0.0166, 0.8316, 0.6924], ["Be", 0.7032, 0.9968, 0.2715], ["O", 0.3505, 0.597, 0.454], ["O", 0.6813, 0.3051, 0.8282], ["O", 0.1605, 0.3869, 0.8108], ["Be", 0.3804, 0.8477, 0.4185], ["O", 0.4854, 0.9681, 0.385], ["Be", 0.3456, 0.6875, 0.4988], ["Be", 0.3734, 0.5606, 0.3037], ["Be", 0.4164, 0.0161, 0.6403], ["O", 0.6158, 0.0732, 0.7818], ["O", 0.1769, 0.3416, 0.5416], ["Be", 0.2542, 0.4864, 0.5775], ["Be", 0.6924, 0.8187, 0.6333], ["O", 0.2707, 0.0064, 0.6497], ["O", 0.1882, 0.6295, 0.7876], ["Be", 0.131, 0.8709, 0.6503], ["Be", 0.9443, 0.3513, 0.3549], ["O", 0.3636, 0.7422, 0.2135], ["O", 0.7826, 0.3391, 0.6953], ["Be", 0.9141, 0.3481, 0.6667], ["O", 0.3203, 0.6397, 0.556], ["Be", 0.0373, 0.1801, 0.6645], ["Si", 0.2894, 0.2849, 0.5348], ["O", 0.2736, 0.4743, 0.3537], ["O", 0.3917, 0.8473, 0.4826], ["O", 0.0238, 0.9125, 0.3291], ["Si", 0.0322, 0.2535, 0.836], ["O", 0.954, 0.458, 0.8418], ["Be", 0.0152, 0.8247, 0.8465], ["O", 0.6992, 0.5324, 0.5004], ["Be", 0.9371, 0.7693, 0.3004], ["Be", 0.5067, 0.2777, 0.3702], ["O", 0.0386, 0.2631, 0.9001], ["Be", 0.7619, 0.4157, 0.406], ["O", 0.3127, 0.5104, 0.7254], ["Be", 0.0355, 0.2784, 0.5121], ["Be", 0.9367, 0.9628, 0.8107], ["O", 0.6503, 0.8405, 0.6893], ["O", 0.5306, 0.2279, 0.7343], ["Be", 0.2274, 0.5068, 0.7728], ["O", 0.0041, 0.7703, 0.2439], ["Be", 0.2158, 0.2009, 0.3364], ["Be", 0.9774, 0.7328, 0.4492], ["O", 0.8493, 0.9441, 0.395], ["O", 0.3645, 0.2848, 0.6751], ["O", 0.0404, 0.6659, 0.3284], ["Be", 0.1911, 0.738, 0.3446], ["Si", 0.0096, 0.9662, 0.3849], ["O", 0.0753, 0.0861, 0.6315], ["O", 0.4182, 0.9215, 0.5854], ["O", 0.0588, 0.7609, 0.6047], ["O", 0.9885, 0.1463, 0.4783], ["O", 0.677, 0.6754, 0.414], ["Be", 0.9976, 0.7738, 0.7463], ["Be", 0.5792, 0.4788, 0.5401], ["O", 0.805, 0.3501, 0.2532], ["O", 0.7511, 0.2137, 0.5761], ["Be", 0.7094, 0.8921, 0.5465], ["Be", 0.7481, 0.8206, 0.4371], ["Be", 0.0668, 0.8246, 0.5472], ["O", 0.0524, 0.9015, 0.4358], ["O", 0.2731, 0.4919, 0.2553], ["O", 0.5387, 0.9787, 0.2772], ["O", 0.7891, 0.1013, 0.2291], ["O", 0.4965, 0.9801, 0.6871], ["Be", 0.1646, 0.383, 0.2966], ["Be", 0.7394, 0.4937, 0.6142], ["Be", 0.6066, 0.2072, 0.7805], ["O", 0.2676, 0.1429, 0.7648], ["O", 0.8025, 0.6409, 0.3231], ["Be", 0.3958, 0.4268, 0.3645], ["O", 0.7393, 0.0865, 0.3395], ["O", 0.0448, 0.8927, 0.7895], ["O", 0.3103, 0.9234, 0.7738], ["O", 0.4437, 0.7278, 0.3088], ["O", 0.2494, 0.175, 0.4856], ["O", 0.2276, 0.9352, 0.5206], ["Be", 0.215, 0.9888, 0.776], ["O", 0.5863, 0.2119, 0.3292], ["H", 0.2148, 0.2462, 0.2563], ["H", 0.9439, 0.7163, 0.2153], ["H", 0.885, 0.1226, 0.2263], ["H", 0.786, 0.2588, 0.2378], ["H", 0.1113, 0.3515, 0.9139], ["H", 0.6841, 0.3935, 0.8307], ["H", 0.7445, 0.8909, 0.7534], ["H", 0.8731, 0.8688, 0.9002]]}, "structure_after_r2scan": {"lattice_angstrom": [[10.97, 0.0, 0.0], [-5.485, 9.5, 0.0], [0.0, 0.0, 25.256]], "sites_fractional": [["W", 0.086, 0.6068, 0.0561], ["S", 0.7532, 0.2721, 0.9941], ["S", 0.7528, 0.2721, 0.1184], ["W", 0.2528, 0.9392, 0.0556], ["S", 0.9191, 0.6057, 0.9939], ["S", 0.9195, 0.6059, 0.1185], ["W", 0.0864, 0.1056, 0.0559], ["S", 0.7527, 0.7729, 0.9945], ["S", 0.7529, 0.7716, 0.1188], ["W", 0.2536, 0.4388, 0.0564], ["S", 0.9169, 0.103, 0.9949], ["S", 0.921, 0.1056, 0.1184], ["W", 0.4188, 0.7723, 0.0563], ["S", 0.0863, 0.4401, 0.9952], ["S", 0.0865, 0.4394, 0.1183], ["W", 0.42, 0.2724, 0.0564], ["S", 0.0859, 0.939, 0.9936], ["S", 0.0869, 0.9395, 0.118], ["W", 0.5861, 0.6052, 0.0564], ["S", 0.254, 0.2724, 0.9942], ["S", 0.2529, 0.2719, 0.1185], ["W", 0.7521, 0.9385, 0.0572], ["S", 0.4196, 0.6057, 0.9942], ["S", 0.4196, 0.6057, 0.1183], ["W", 0.5864, 0.1054, 0.0564], ["S", 0.2528, 0.7723, 0.9935], ["S", 0.2514, 0.7733, 0.1176], ["W", 0.7529, 0.439, 0.0563], ["S", 0.4206, 0.1064, 0.994], ["S", 0.4191, 0.1049, 0.1183], ["W", 0.9197, 0.7724, 0.0562], ["S", 0.5864, 0.439, 0.9941], ["S", 0.5865, 0.4389, 0.1187], ["W", 0.9191, 0.2714, 0.0565], ["S", 0.5863, 0.9387, 0.9944], ["S", 0.5848, 0.9384, 0.1189], ["O", 0.9446, 0.2354, 0.6465], ["Be", 0.847, 0.332, 0.8362], ["O", 0.0236, 0.5237, 0.6608], ["Si", 0.0531, 0.6128, 0.8148], ["O", 0.0352, 0.9672, 0.5381], ["O", 0.0354, 0.3833, 0.3032], ["Be", 0.7606, 0.0746, 0.7958], ["O", 0.6059, 0.4488, 0.5976], ["Be", 0.9284, 0.0184, 0.5113], ["O", 0.6081, 0.8221, 0.5865], ["Be", 0.2493, 0.1379, 0.6367], ["Be", 0.4778, 0.3123, 0.6244], ["Be", 0.9699, 0.984, 0.5957], ["Si", 0.5175, 0.8451, 0.697], ["Si", 0.417, 0.8366, 0.2705], ["O", 0.4758, 0.2085, 0.4267], ["Be", 0.6812, 0.6003, 0.3563], ["Be", 0.852, 0.1597, 0.599], ["O", 0.2792, 0.7295, 0.3935], ["Be", 0.4446, 0.7802, 0.5941], ["Be", 0.4856, 0.9882, 0.7543], ["Be", 0.9119, 0.6032, 0.354], ["Si", 0.3995, 0.9691, 0.5272], ["O", 0.2795, 0.8356, 0.2937], ["Be", 0.8998, 0.7565, 0.657], ["O", 0.5323, 0.1335, 0.5196], ["O", 0.0802, 0.7348, 0.856], ["O", 0.4444, 0.4528, 0.5227], ["Be", 0.7938, 0.9856, 0.3468], ["Be", 0.2549, 0.61, 0.2267], ["O", 0.3904, 0.2923, 0.3434], ["Be", 0.4206, 0.5106, 0.4672], ["O", 0.8473, 0.8336, 0.6218], ["Be", 0.6392, 0.2532, 0.6864], ["O", 0.829, 0.5945, 0.6646], ["Be", 0.5899, 0.2163, 0.4631], ["Be", 0.6124, 0.1821, 0.5769], ["O", 0.1724, 0.2466, 0.2861], ["O", 0.8916, 0.6102, 0.419], ["O", 0.0586, 0.129, 0.8116], ["Be", 0.3745, 0.2607, 0.4395], ["Be", 0.8628, 0.592, 0.5233], ["O", 0.9866, 0.3172, 0.4091], ["O", 0.5506, 0.2026, 0.6307], ["O", 0.8638, 0.043, 0.5697], ["O", 0.9994, 0.7171, 0.507], ["O", 0.9223, 0.8782, 0.8646], ["O", 0.7498, 0.3121, 0.45], ["O", 0.1212, 0.1552, 0.3852], ["O", 0.3997, 0.7344, 0.6559], ["O", 0.405, 0.4095, 0.4261], ["Be", 0.8703, 0.3712, 0.5527], ["Be", 0.9924, 0.455, 0.2611], ["O", 0.878, 0.2116, 0.8238], ["O", 0.8044, 0.9604, 0.7845], ["Be", 0.1651, 0.1915, 0.763], ["Be", 0.1113, 0.7184, 0.2673], ["O", 0.3431, 0.2304, 0.585], ["Be", 0.3263, 0.5797, 0.6733], ["O", 0.105, 0.5912, 0.2343], ["O", 0.6509, 0.4524, 0.3893], ["O", 0.7306, 0.8875, 0.2991], ["O", 0.5438, 0.5847, 0.3264], ["O", 0.8718, 0.5092, 0.5744], ["O", 0.8548, 0.4244, 0.3536], ["O", 0.9666, 0.6224, 0.7606], ["Be", 0.8997, 0.5238, 0.7004], ["O", 0.4639, 0.8189, 0.758], ["O", 0.2821, 0.4595, 0.6346], ["O", 0.7751, 0.8924, 0.4921], ["Be", 0.0356, 0.2103, 0.4211], ["Be", 0.1598, 0.02, 0.4952], ["Be", 0.2874, 0.3778, 0.6893], ["Be", 0.4036, 0.2289, 0.7264], ["Be", 0.7213, 0.577, 0.4385], ["Si", 0.5992, 0.0794, 0.3392], ["Be", 0.008, 0.6109, 0.616], ["O", 0.9716, 0.3728, 0.5111], ["Be", 0.3194, 0.7899, 0.7782], ["O", 0.1411, 0.2567, 0.7141], ["Be", 0.6017, 0.7439, 0.3117], ["Be", 0.3011, 0.5985, 0.3989], ["Be", 0.8968, 0.3257, 0.4559], ["Be", 0.7501, 0.348, 0.3079], ["O", 0.0313, 0.8357, 0.6927], ["Be", 0.7174, 0.0114, 0.2703], ["O", 0.3653, 0.6095, 0.4554], ["O", 0.7016, 0.3216, 0.8282], ["O", 0.1728, 0.393, 0.811], ["Be", 0.401, 0.8627, 0.4195], ["O", 0.5071, 0.985, 0.3869], ["Be", 0.3597, 0.6999, 0.5], ["Be", 0.3907, 0.5778, 0.3049], ["Be", 0.4318, 0.0276, 0.6416], ["O", 0.6287, 0.0841, 0.784], ["O", 0.192, 0.3532, 0.5433], ["Be", 0.2706, 0.4989, 0.5788], ["Be", 0.7065, 0.8288, 0.6335], ["O", 0.2852, 0.0165, 0.6512], ["O", 0.2046, 0.6386, 0.7895], ["Be", 0.1467, 0.8785, 0.6507], ["Be", 0.9605, 0.3649, 0.355], ["O", 0.3819, 0.7632, 0.2144], ["O", 0.7986, 0.3484, 0.6965], ["Be", 0.9304, 0.3597, 0.6677], ["O", 0.3329, 0.6517, 0.5572], ["Be", 0.0535, 0.1922, 0.6647], ["Si", 0.3049, 0.2971, 0.5363], ["O", 0.2917, 0.4903, 0.3547], ["O", 0.4097, 0.8607, 0.4837], ["O", 0.0395, 0.9266, 0.3291], ["Si", 0.0465, 0.259, 0.837], ["O", 0.9736, 0.4679, 0.8451], ["Be", 0.0276, 0.8328, 0.8468], ["O", 0.7152, 0.5464, 0.5011], ["Be", 0.9498, 0.7854, 0.2996], ["Be", 0.5233, 0.2932, 0.3707], ["O", 0.0589, 0.2568, 0.9007], ["Be", 0.778, 0.4296, 0.4063], ["O", 0.3298, 0.5211, 0.727], ["Be", 0.0522, 0.2923, 0.5128], ["Be", 0.9456, 0.9692, 0.8106], ["O", 0.6652, 0.851, 0.6896], ["O", 0.5458, 0.2381, 0.7355], ["Be", 0.2428, 0.5157, 0.7744], ["O", 0.0183, 0.7824, 0.2445], ["Be", 0.2328, 0.2158, 0.3362], ["Be", 0.9945, 0.7469, 0.4492], ["O", 0.8656, 0.9595, 0.3948], ["O", 0.3817, 0.2972, 0.6765], ["O", 0.0585, 0.676, 0.3291], ["Be", 0.2086, 0.7526, 0.3458], ["Si", 0.0256, 0.9805, 0.385], ["O", 0.0897, 0.0959, 0.6325], ["O", 0.4339, 0.9337, 0.5864], ["O", 0.0845, 0.7714, 0.6039], ["O", 0.0044, 0.1603, 0.4789], ["O", 0.6938, 0.6906, 0.4144], ["Be", 0.0135, 0.7805, 0.7473], ["Be", 0.595, 0.4912, 0.5409], ["O", 0.8224, 0.3705, 0.2531], ["O", 0.7674, 0.2278, 0.5769], ["Be", 0.7244, 0.9041, 0.5466], ["Be", 0.7635, 0.8363, 0.4368], ["Be", 0.086, 0.8364, 0.5475], ["O", 0.0669, 0.9151, 0.4361], ["O", 0.2917, 0.5102, 0.2561], ["O", 0.5558, 0.9967, 0.2789], ["O", 0.7969, 0.1135, 0.2269], ["O", 0.513, 0.9923, 0.6885], ["Be", 0.1809, 0.3984, 0.2958], ["Be", 0.7555, 0.5066, 0.6161], ["Be", 0.6224, 0.2198, 0.7822], ["O", 0.2814, 0.1518, 0.7654], ["O", 0.8197, 0.6557, 0.3232], ["Be", 0.4118, 0.4412, 0.3654], ["O", 0.7596, 0.106, 0.3401], ["O", 0.0593, 0.9007, 0.7896], ["O", 0.3245, 0.9321, 0.7747], ["O", 0.4605, 0.7451, 0.3096], ["O", 0.2652, 0.1886, 0.4866], ["O", 0.2449, 0.9489, 0.5206], ["Be", 0.2293, 0.9979, 0.777], ["O", 0.6035, 0.2282, 0.33], ["H", 0.2329, 0.2625, 0.2561], ["H", 0.9582, 0.7245, 0.2164], ["H", 0.8906, 0.1313, 0.2203], ["H", 0.7986, 0.2801, 0.2359], ["H", 0.0979, 0.3479, 0.9174], ["H", 0.7047, 0.4104, 0.8306], ["H", 0.7534, 0.8998, 0.7544], ["H", 0.8699, 0.8647, 0.8965]]}, "definitions": "The barrier for holes is the channel's valence edge less the insulator's, and that for electrons is the insulator's conduction edge less the channel's. By our own rule, the glass's valence edge passes over one filled level for every 20 anions, which in oxides usually puts it 0.2 to 0.7 eV under the highest, and with nitrogen can put it further. Its conduction edge passes over up to as many empty levels that are spread over fewer than ten atoms.", "run_times": ["r²SCAN and HSE06 on the channel in our DFT code, 2 runs (3 to 12 atoms): 22 to 28 s each on 16 vCPUs (AMD EPYC, Intel Xeon).", "melt, quench and vibrations of the glass with PET-MAD, 6 runs (145 atoms): 2,583 to 5,007 s each on 4 vCPUs (AMD EPYC).", "r²SCAN relaxation of the glass in our DFT code, 6 runs (145 atoms): 66 to 202 s each on 16 vCPUs (AMD EPYC).", "levels of the glass in our DFT code, once with HSE06 and twice with dielectric-dependent PBE0, 6 runs (145 atoms): 202 to 421 s each on 16 vCPUs (AMD EPYC, Intel Xeon).", "melt and quench of the film with PET-MAD, 16 runs (172 atoms): 2,074 to 4,682 s each on 4 vCPUs (AMD EPYC).", "relaxation of the sheet on the film with PET-MAD and D3, 16 runs (208 atoms): 339 to 946 s each on 4 vCPUs (AMD EPYC).", "r²SCAN+rVV10 relaxation of the stack in our DFT code, 16 runs (208 atoms): 47 to 109 s each on 16 vCPUs (AMD EPYC, Intel Xeon)."]}